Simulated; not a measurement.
{"formula": "RbNaNpF6", "space_group": "P-31c", "property": "Mössbauer parameters", "of": {"nucleus": "237Np"}, "method": {"name": "r²SCAN", "program": "dft", "known_error": "In our tests its isomer shifts missed 6 measured ones by 6 mm/s on average, of a range of 92."}, "notes": ["The parameters are for atoms at rest. They are calculated with harder PAW data than usual. Velocities are for the γ ray of 59.54 keV. They are calculated without the U, on the structure and in the magnetic order that r²SCAN+U gave. The coupling is eQVzz, for the ground level's tabulated quadrupole moment Q of +3886 mb (Stone, IAEA, INDC(NDS)-0833, 2021).", "The isomer shift is against NpAl₂, from the density at the nucleus by a straight line that is fitted to the measured shifts of 6 sites. So few sites, of which only one is in a metal, make the known error itself unsure. The one of Np(VI) was missed by 16 mm/s when it was left out of the fit. We haven't compared this nucleus's calculated couplings with measured ones.", "Spin–orbit coupling is left out, which can move the gradients at and beside Np. In our tests it moved some heavy elements' by next to nothing, and Bi's in Bi₂Se₃ by over half.", "The gradients are those of the magnetic state, whose order, uneven filling of the orbitals or slight distortion can give a site a gradient or an asymmetry that the structure's symmetry forbids.", "The remaining notes are on the crystal's structure and ground state.", "The ground state's moments on neptunium are the spins alone, without the orbital moments that spin–orbit coupling brings. The real moments on neptunium, and their order, may be quite different, or they may vanish.", "With spin–orbit coupling a gap in r²SCAN+U is usually too narrow, so it needn't be nearer the real one than the gap without.", "r²SCAN+U can choose the wrong magnetic order, or give one to a crystal that really has none."], "caution": "The crystal's structure or ground state is in some doubt; see the notes after the results.", "structure": {"cell": {"a": 6.035, "c": 11.65}, "sites": [["Rb", "2b", 0, 0, 0], ["Na", "2c", "1/3", "2/3", 0.25], ["Np", "2d", "2/3", "1/3", 0.25], ["F", "12i", 0.0167, 0.3796, 0.649]], "relaxed_in": "r²SCAN+U (U = 1 eV on Np)", "starting_structure": "a calculated one from the Alexandria database"}, "values": {"sites": {"Np": {"isomer_shift_mm_per_s": -7, "quadrupole_coupling_mm_per_s": null}}}, "ground_state": {"method": "r²SCAN+U", "program": "dft", "energy_above_hull_meV_per_atom": 60, "magnetic_order": "ferromagnetic", "kind_of_order_is_decided_in_this_method": false}, "notes_on_the_results": {"notes": ["At Np the calculation gives a quadrupole coupling eQVzz of +41.57 mm/s, from Vzz = +21.2 along c and η = 0, with Vzz in 10²¹ V/m².", "No quadrupole coupling is given as a value, since the f shell may be partly filled, and this calculation can't be relied on for which of its orbitals are filled.", "No hyperfine field is given, since at Np it usually comes mostly from the 5f electrons' orbital moment, which needs spin–orbit coupling.", "The remaining notes are on the crystal's structure and ground state.", "The magnetic order is undecided, since the lowest states are too close to rank with confidence.", "The electrons with a U may settle in several states, and this is the lowest that a search found in this cell."]}, "run_times": {"this_property": ["r²SCAN single point (18 atoms, 32 k-points, spin-polarised): 23 s on 4 vCPUs (AMD EPYC).", "r²SCAN single point (18 atoms, 144 k-points, spin-polarised): 15 s on 16 vCPUs (AMD EPYC).", "r²SCAN single point with electric field gradients (18 atoms, 144 k-points, spin-polarised, 800 eV cutoff): 37 s on 16 vCPUs (AMD EPYC).", "Together these used 15 vCPU-minutes."]}}